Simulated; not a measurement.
{"formula": "CaNi2In9", "space_group": "P6/mmm", "property": "electric field gradients and quadrupole couplings", "method": {"name": "r²SCAN", "program": "our DFT code", "known_error": "In our tests on 74 crystals, 83 quadrupole couplings of various elements lay typically 10% from the measured ones, and within 25% four times in five, though small ones can be far off."}, "notes": ["The gradients are for atoms at rest. Vzz is the tensor's principal value of largest size. A coupling is the size of eQVzz/h, for the isotope's tabulated quadrupole moment Q (Stone, IAEA, INDC(NDS)-0833, 2021). A site's number counts its element's sites in the structure's order.", "Spin–orbit coupling is left out, which can move the gradients at and beside In. In our tests it moved some heavy elements' by next to nothing, and Bi's in Bi₂Se₃ by over half.", "The gradient at Ni is less sure than the known error says. In our repeats of gradients over 0.3 × 10²¹ V/m² that passed our other checks, our DFT code's and VASP's sizes differed by over a quarter at 17 of 48 sites of Ni and 12 of 44 of Ir, against 4% of all others."], "caution": "Some of these results are doubtful; see the notes after them.", "structure": {"cell": {"a": 8.725, "c": 4.239}, "sites": [["Ca", "1a", 0, 0, 0], ["Ni", "2c", "1/3", "2/3", 0], ["In", "3f", 0.5, 0, 0], ["In", "6m", 0.2053, 0.4106, 0.5]], "relaxed_in": "r²SCAN", "starting_structure": "a guess, made by putting other elements into a structure that a learned potential had relaxed, and scaling its cell"}, "values": {"sites": {"Ca": {"Vzz_1e21_V_per_m2": -0.3, "asymmetry": 0.0, "isotope": "43Ca", "quadrupole_coupling_size_MHz": 0.299, "highest_NQR_line_MHz": 0.064}, "Ni": {"Vzz_1e21_V_per_m2": -1.01, "asymmetry": 0.0, "isotope": "61Ni", "quadrupole_coupling_size_MHz": 3.96, "highest_NQR_line_MHz": 1.98}, "In1": {"Vzz_1e21_V_per_m2": -22.2, "asymmetry": 0.41, "Vzz_axis": "at right angles to c (towards a neighbouring Ni)", "isotope": "115In", "quadrupole_coupling_size_MHz": 414, "highest_NQR_line_MHz": 68.1}, "In2": {"Vzz_1e21_V_per_m2": 1.43, "asymmetry": 0.83, "Vzz_axis": "at right angles to c", "isotope": "115In", "quadrupole_coupling_size_MHz": 26.7, "highest_NQR_line_MHz": 4.2}}}, "ground_state": {"method": "r²SCAN", "program": "our DFT code", "energy_above_hull_meV_per_atom": 71, "magnetic_order": "none"}, "notes_on_the_results": {"notes": ["At In2, a coarser mesh of k-points changes the gradient by 6%.", "By Löwdin's projections, In1's p orbital along the axis of Vzz holds 0.86 electrons, and the two across it 0.61 each on average; In2's p orbital along the axis of Vzz holds 0.65 electrons, and the two across it 0.72 each on average. These counts move charge from anions to cations, so they compare only between sites with like neighbours, and to about 0.03 electron. In our tests such counts followed large changes of a gradient, but not always those of about 10%.", "At Ca and Ni, a coarser mesh of k-points may change the gradient by up to a quarter, or by 0.04 × 10²¹ V/m² where it is small.", "Where the asymmetry is near 1, Vzz's sign and axis say little."]}, "run_times": {"this_property": ["Our DFT code, r²SCAN single point with electric field gradients (12 atoms, 960 k-points): 12 s on 16 vCPUs (AMD EPYC).", "Our DFT code, r²SCAN single point with electric field gradients (12 atoms, 432 k-points): 31 s on 4 vCPUs (AMD EPYC).", "Our DFT code, r²SCAN single point (12 atoms, 432 k-points): 47 s on 4 vCPUs (AMD EPYC).", "Together these used 8.4 vCPU-minutes."]}}